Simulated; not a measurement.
{"formula": "SrAg6Zn2", "space_group": "P4/mmm", "property": "orbital make-up of the electronic states", "method": {"name": "r²SCAN, with Löwdin's projections of the states", "program": "our DFT code", "known_error": "In our tests on 61 crystals, our DFT code and VASP agreed within 0.05 eV on a centre and 1 point on a share nine times in ten, but another choice of orbitals often changes a share by 10 to 60% of itself, and typically moves a centre by 0.1 eV, or by 0.3 for an early metal's d and 0.7 for a metal's p."}, "notes": ["Our DFT code projects the states on free atoms' orbitals, made orthogonal by Löwdin's method, and our own script averages over energy, so counts and shares are approximate.", "A shell's centre is the mean energy of the middle 80% of its filled states, over all its element's atoms, and its marks are the means around their 10% and 90% points. Its count includes its share of the bonds, so a formally empty shell has one too.", "In our tests against measurement (in arXiv:1505.05245 and arXiv:2007.11150), r²SCAN put the d states of Zn and Cd 1.6 to 3.2 eV too high.", "Energies are from the Fermi level, and states are counted down to −12 eV, or −17 for Zn 3d. A shell may have gaps between its marks, so its centre is a mean and needn't be a level. Weight in a distant band can pull a mark far out, and the centre too.", "Densities of states are of both spins, and are converged to about 5%, except beside narrow peaks and in dips. Those at the Fermi level are averaged over about 0.1 eV, so beside a steep edge they take in its tail.", "The empty d shell of Sr is projected on for the shares, and not for the counts.", "The d shell of Sr is wide enough to take in part of the neighbours' states, so its weight at the Fermi level can be too high."], "caution": "Some of these results are doubtful; see the notes after them.", "values": {"filled_shells": {"Ag 4d": {"electrons_per_atom": 9.9, "centre_eV": -4.84, "lower_mark_eV": -6.1, "upper_mark_eV": -3.7}, "Zn 3d": {"electrons_per_atom": 10.0, "centre_eV": -7.51, "lower_mark_eV": -7.8, "upper_mark_eV": -7.0}}, "states_at_the_fermi_level_per_eV_per_atom": 0.34, "mean_states_per_eV_per_atom_in_ranges_from_the_fermi_level": {"−1.5 to 0 eV": 0.31, "−0.3 to 0 eV": 0.32, "0 to 0.3 eV": 0.35, "0 to 1.5 eV": 0.36}, "shares_at_the_fermi_level_percent": {"Sr 4d": 23, "Ag 4d": 7, "the rest": 69}, "states_at_the_fermi_level_per_eV_per_atom_of_its_element": {"Sr 4d": 0.72, "Ag 4d": 0.036, "Zn 3d": 0.006}}, "structure": {"cell": {"a": 4.269, "c": 9.583}, "sites": [["Sr", "1a", 0, 0, 0], ["Ag", "1b", 0, 0, 0.5], ["Ag", "1d", 0.5, 0.5, 0.5], ["Ag", "4i", 0, 0.5, 0.2964], ["Zn", "2h", 0.5, 0.5, 0.1331]], "relaxed_in": "r²SCAN", "starting_structure": "a calculated one from the Alexandria database"}, "ground_state": {"method": "r²SCAN", "program": "our DFT code", "energy_above_hull_meV_per_atom": 46, "magnetic_order": "none"}, "notes_on_the_results": {"notes": ["Within 1.5 eV of the Fermi level the density of states, per eV and atom and averaged over about 0.1 eV, is highest (0.42) at −0.45 eV. Within 1.5 eV of the Fermi level it is lowest (0.19) at −0.90 eV.", "The rest of the states lies in shells that aren't named, such as most elements' outer s, or in no orbital, as between the atoms. At the Fermi level it is so large that the named shells are a poor description. Most metals' empty p shells aren't projected on, so their neighbours' counts and shares take in part of that weight."]}, "run_times": {"this_property": ["Our DFT code, r²SCAN single point with density of states, 2 runs (9 atoms, 256 k-points, 1,575-point k-mesh for the density of states): 16 to 17 s each on 16 vCPUs (AMD EPYC).", "Of these, the runs added for the analysis of the shells (methods run: r²SCAN) used 4.5 vCPU-minutes.", "Of these, the runs added for the analysis of the Fermi level (methods run: r²SCAN) used 4.3 vCPU-minutes.", "A calculation may also rest on runs that weren't added for it."]}}